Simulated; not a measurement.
{"formula": "PtCu7", "space_group": "Fm-3m", "property": "shifts of the vibrations at Γ with pressure", "method": {"name": "harmonic modes at Γ, from force constants by perturbation theory in r²SCAN, in cells with 2% less and more volume, with the shape and atoms relaxed", "program": "The DFT code, with our own scripts for the modes and their slopes", "known_error": "In our only test on a metal, Sb, the slope was nearly twice the measured one, while in 14 insulators without moments, half of 62 measured slopes, all under 10 cm⁻¹ per GPa, were met within 0.4."}, "notes": ["A Grüneisen parameter is −d ln ν/d ln V, and a slope is that times the frequency over the bulk modulus, both at zero pressure and 0 K.", "In our tests, two codes' Grüneisen parameters differed by up to 0.15 for lines above 170 cm⁻¹, and mostly by up to 0.4 for those from 90 to 150, and none under 90 was compared. For a line near 90 cm⁻¹ that pressure softens fast, they were −5.9 and −4.4.", "In our tests on 20 non-magnetic metals in r²SCAN, 1.5 times the k-points along each axis changed the highest line's Grüneisen parameter by 3% or less in 18, and by 10 and 14% in the other two.", "The k-points can move a metal's low modes far: in our tests a denser mesh raised one by half in one metal, and made a large imaginary one real in another.", "The values leave out spin–orbit coupling."], "caution": "Some of these results are doubtful; see the notes after them.", "values": {"highest_mode_slope_cm-1_per_GPa": 3.5, "highest_mode_gruneisen_parameter": 2.37, "least_gruneisen_parameter_of_modes_from_50_cm-1": 1.3, "modes": [{"frequency_cm-1": 96, "symmetry": "T1u", "allowed_in": "infrared", "gruneisen_parameter": 1.4, "slope_cm-1_per_GPa": 0.7, "kinetic_energy_and_motion": "Cu 60%, Pt 40%"}, {"frequency_cm-1": 107, "symmetry": "Eu", "allowed_in": "neither Raman nor infrared", "gruneisen_parameter": 1.3, "slope_cm-1_per_GPa": 0.8, "kinetic_energy_and_motion": "Cu 100%"}, {"frequency_cm-1": 127, "symmetry": "T2u", "allowed_in": "neither Raman nor infrared", "gruneisen_parameter": 1.8, "slope_cm-1_per_GPa": 1.3, "kinetic_energy_and_motion": "Cu 100%"}, {"frequency_cm-1": 158, "symmetry": "T1u", "allowed_in": "infrared", "gruneisen_parameter": 2.0, "slope_cm-1_per_GPa": 1.8, "kinetic_energy_and_motion": "Cu 90%"}, {"frequency_cm-1": 186, "symmetry": "T2u", "allowed_in": "neither Raman nor infrared", "gruneisen_parameter": 2.35, "slope_cm-1_per_GPa": 2.5, "kinetic_energy_and_motion": "Cu 100%"}, {"frequency_cm-1": 227, "symmetry": "T1u", "allowed_in": "infrared", "gruneisen_parameter": 2.52, "slope_cm-1_per_GPa": 3.2, "kinetic_energy_and_motion": "Cu 100%"}, {"frequency_cm-1": 230, "symmetry": "A2u", "allowed_in": "neither Raman nor infrared", "gruneisen_parameter": 2.49, "slope_cm-1_per_GPa": 3.2, "kinetic_energy_and_motion": "Cu 100%"}, {"frequency_cm-1": 264, "symmetry": "T1u", "allowed_in": "infrared", "gruneisen_parameter": 2.37, "slope_cm-1_per_GPa": 3.5, "kinetic_energy_and_motion": "Cu 81%, Pt 19%"}], "bulk_modulus_GPa": 177}, "structure": {"cell": {"a": 7.275}, "sites": [["Pt", "4a", 0, 0, 0], ["Cu", "4b", 0.5, 0.5, 0.5], ["Cu", "24d", 0, 0.25, 0.25]], "relaxed_in": "r²SCAN", "starting_structure": "a calculated one from the Alexandria database"}, "ground_state": {"method": "r²SCAN", "program": "dft", "energy_above_hull_meV_per_atom": 0, "magnetic_order": "none"}, "notes_on_the_results": {"notes": ["If it's really a metal, free electrons largely hide the infrared lines.", "A separate calculation of its harmonic spectrum, by frozen waves, found no imaginary mode at its own wavevectors."]}, "run_times": {"this_property": ["r²SCAN relaxation in a fixed cell, 3 runs (8 atoms, 1,024 k-points, 1 step): 16 to 17 s each on 4 vCPUs (Intel Xeon), summing to 49 s.", "r²SCAN DFPT Γ-point phonons with their ground state, 3 runs (8 atoms, 1,024 k-points): 10 to 15 min each on 16 vCPUs (Intel Xeon), summing to 38 min.", "Together these used 10 vCPU-hours."]}}